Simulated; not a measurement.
{"formula": "NdCoSi2", "space_group": "Cmcm", "property": "Bader charges", "method": {"name": "r²SCAN, with Bader's analysis of the density", "program": "our DFT code", "known_error": "In our tests on ten compounds of lanthanides with 4f in the core, our DFT code's charge on the lanthanide was 0.03 to 0.08 e higher than VASP's, and no other element's differed by more."}, "notes": ["Sites are numbered by element in the order of the structure's list, and are given only where an element's atoms differ by 0.05 e or more.", "A Bader charge is not an oxidation state: in a salt it's usually smaller, and in an alloy it also counts how the atoms share the space.", "Our own script averages the atoms' charges, and gives any maximum of the density on a bond between two like atoms of a non-metal or metalloid to those atoms.", "Electrons between the atoms, as in an electride, count as an atom's unless the density has a maximum there.", "The remaining notes are on the crystal's structure and ground state.", "Nd is calculated as trivalent, with its 4f electrons held in the core, so their moment and levels are left out. Its PAW file is pslibrary's, regenerated with an added f projector that was set by agreement with VASP."], "structure": {"cell": {"a": 4.154, "b": 16.311, "c": 4.044}, "sites": [["Nd", "4c", 0, 0.1079, 0.25], ["Co", "4c", 0, 0.3183, 0.25], ["Si", "4c", 0, 0.4559, 0.25], ["Si", "4c", 0, 0.75, 0.25]], "relaxed_in": "r²SCAN", "starting_structure": "a calculated one from the Materials Project"}, "values": {"mean_charges_e": {"Nd": 1.52, "Co": -0.82, "Si": -0.35}, "charges_of_unlike_sites_e": {"Si1": -0.69, "Si2": -0.01}, "mean_basin_volumes_Å3": {"Nd": 18.6, "Co": 14.6, "Si": 17.7}}, "ground_state": {"method": "r²SCAN", "program": "our DFT code", "energy_above_hull_meV_per_atom": 0, "magnetic_order_without_4f_moments": "none"}, "run_times": {"this_property": ["Our DFT code, r²SCAN single point with Bader charges (8 atoms, 630 k-points): 34 s on 4 vCPUs (AMD EPYC)."]}}